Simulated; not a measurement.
{"formula": "Sc2IBr3", "space_group": "C2/m", "property": "one free layer's structure and bands, and the energy to peel it off the crystal", "method": {"name": "r²SCAN+rVV10, with HSE06 for the gap that is marked so", "program": "dft", "known_error": "Layers with moments or a Hubbard U are all but untested against measurement, and in our tests of r²SCAN+rVV10 on others its exfoliation energies lay within the wide scatter of measurements for three crystals and 35% under the one measurement for a fourth, the gaps of 11 monolayers were on average a fifth narrower than tunnelling spectra give on a substrate (which itself narrows them), and the ionisation energies of three dichalcogenides were within 0.15 eV of the usual values on a substrate, so that with the narrow gaps their affinities came out 0.4 to 0.6 eV too large, while wide-gap BN's ionisation energy was 1.5 eV too small. Those tests were all without HSE06."}, "notes": ["Here k is in the reciprocal vectors of the layer's cell.", "The layer's other figures leave out spin–orbit coupling.", "The free layer keeps the order of spins that it has within the crystal, though the crystal as a whole is antiferromagnetic, and no other was tried.", "The shortest contact between the crystal's layers is Br–Br.", "The layer was relaxed with about 14 Å of vacuum between its images, keeping its symmetry, and wasn't tested for distortions or unstable vibrations. Its cell is converged to about 0.3% by its stress, with any steps made between relaxations in fixed cells.", "The space group and the ground state are the bulk crystal's, as are the sizes of the errors in the later notes, though their warnings about the method hold for the layer too.", "The remaining notes are on the crystal's structure and ground state.", "Without a U, the gap in r²SCAN+rVV10 of a compound with moments on an open d shell can be several times too narrow.", "r²SCAN+rVV10 can choose the wrong magnetic order, or give one to a crystal that really has none."], "caution": "Some of these results are doubtful; see the notes after them.", "values": {"exfoliation_energy_meV_per_Å2": 12.8, "exfoliation_energy_meV_per_atom": 53, "exfoliation_energy_from_a_better_stacking_meV_per_Å2": 13.1, "layer_band_gap_eV": 0.34, "layer_gap_is_direct": null, "layer_least_direct_gap_within_one_spin_eV": 0.37, "layer_least_direct_gap_at": "Γ", "layer_band_gap_hse06_eV": 0.72, "layer_band_gap_with_spin_orbit_eV": 0.34, "layer_ionisation_energy_eV": 4.11, "layer_electron_affinity_eV": 3.77, "layer_magnetic_order": "ferrimagnetic", "layer_net_moment_μB_per_formula_unit": 0.0, "layer_thickness_between_outermost_nuclei_Å": 3.8, "layer_strain_when_freed_percent": 0.0, "layer_spacing_in_the_crystal_Å": 6.86, "shortest_contact_between_layers_Å": 3.71}, "structure": {"free_layer": {"layer_group_in_its_standard_setting": "p2_1/m11", "cell": {"a": 3.806, "b": 13.133, "gamma": 90.0}, "columns": ["element", "x", "y", "height_Å", "moment_within_its_sphere_μB"], "atoms": [["Sc", 0.75, 0.1025, -0.115, 0.58], ["Sc", 0.25, 0.3973, -0.056, -0.58], ["Sc", 0.75, 0.6027, 0.056, -0.58], ["Sc", 0.25, 0.8975, 0.115, 0.59], ["I", 0.75, 0.2943, -1.853, 0.0], ["I", 0.25, 0.7057, 1.853, 0.0], ["Br", 0.25, 0.0362, -1.899, 0.02], ["Br", 0.25, 0.5552, -1.824, -0.02], ["Br", 0.75, 0.7927, -1.321, 0.01], ["Br", 0.25, 0.2073, 1.321, 0.01], ["Br", 0.75, 0.4448, 1.824, -0.02], ["Br", 0.75, 0.9638, 1.899, 0.02]], "relaxed_in": "r²SCAN+rVV10"}, "bulk_crystal": {"cell": {"a": 15.211, "b": 3.806, "c": 13.133, "beta": 115.67}, "sites": [["Sc", "4i", 0.2455, 0, 0.1019], ["Sc", "4i", 0.2503, 0, 0.6024], ["I", "4i", 0.1201, 0, 0.2295], ["Br", "4i", 0.1473, 0, 0.741], ["Br", "4i", 0.3851, 0, 0.5168], ["Br", "4i", 0.3855, 0, 0.0276]], "relaxed_in": "r²SCAN+rVV10", "starting_structure": "a calculated one from the Alexandria database"}}, "ground_state": {"method": "r²SCAN+rVV10", "program": "dft", "energy_above_hull_meV_per_atom": 23, "magnetic_order": "antiferromagnetic"}, "notes_on_the_results": {"notes": ["By an estimate from runs of rigid layers, the crystal would gain 0.3 meV/Å² by sliding its layers to another stacking.", "The layer's gap comes out indirect, with its valence top at Γ and its conduction bottom at a point near k = (0.11, 0.06), but by under 0.1 eV, too little for the method to settle.", "In HSE06, by the DFT code, at the same positions and without spin–orbit coupling, the layer's gap is 0.72 eV. The crystal's gap in HSE06 is 0.64 eV.", "In the DFT code's r²SCAN+rVV10, the layer's gap is 0.34 eV with spin–orbit coupling and 0.34 eV without. The gaps alone don't show whether it has inverted the bands. The run with the coupling was started with the spins along the layer's normal.", "The remaining notes are on the crystal's structure and ground state.", "Started from a learned potential's guess instead, DFT relaxes the crystal into another form, with space group C2/m and 28.64 Å³ per atom, which is 13 meV per atom lower, and which the energy above the hull doesn't count."]}, "run_times": {"this_property": ["r²SCAN+rVV10 single point, 9 runs (spin-polarised): from 20 s (12 atoms, 24 k-points, cell with vacuum) to 2.1 min (24 atoms, 72 k-points) on 16 vCPUs, summing to 8.2 min.", "r²SCAN+rVV10 relaxation in a fixed cell, 3 runs (12 atoms, 24 k-points, spin-polarised, cell with vacuum): from 27 s to 31 s (both of those: 5 steps) on 16 vCPUs (Intel Xeon), summing to 85 s.", "r²SCAN+rVV10 single point with band energies, 7 runs (12 atoms, spin-polarised, cell with vacuum): from 19 s (24 k-points, bands at 18 k-points) to 73 s (24 k-points, bands at 67 k-points) on 16 vCPUs (Intel Xeon), summing to 4.5 min.", "HSE06 single point with band energies, 4 runs (spin-polarised): from 85 s (12 atoms, 10 k-points, bands at 3 k-points, cell with vacuum) to 3.7 min (24 atoms, 18 k-points, bands at 11 k-points) on 32 vCPUs (Intel Xeon), summing to 10 min.", "r²SCAN+rVV10+SOC single point with band energies, 2 runs (12 atoms, 20 k-points, cell with vacuum): 45 s (with a search for the band edges over many further k-points) and 80 s (bands at 17 k-points) on 16 vCPUs (Intel Xeon).", "Together these used 9.6 vCPU-hours."]}}